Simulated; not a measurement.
{"formula": "FrVI3", "space_group": "P6_3/mmc", "property": "magnetocrystalline anisotropy and orbital moments", "method": {"name": "r²SCAN with spin–orbit coupling, in the projected form, by second variation, without the spins' canting", "program": "dft", "known_error": "On insulators with first-row d³ or high-spin d⁵ ions in our tests, it missed the measured anisotropy by up to 0.35 meV per magnetic atom. On eight of those in the DFT code, second variation missed by up to 0.13 meV, which was half of that crystal's measured value, and gave the wrong sign for one with a tiny anisotropy. r²SCAN has no unique form for spins that can tilt. On 60 random magnets with small cells, in the DFT code but with older PAW data and coarser k-meshes, the spin–orbit part in its multicollinear form, which we trust less, differed from the projected form's by a median of 21%, and had the other sign for 6."}, "notes": ["These values belong to the calculated collinear order, which may well not be the real one, and another order would have others.", "Spin–orbit coupling is added to the collinear state by second variation. In r²SCAN the spin moments within atomic spheres are V ±2.63 μB. This calculation leaves out the U, so its moments and gap differ from the ground state's. Without spin–orbit coupling, and on a rough k-mesh, the gap is about 2.2 eV.", "With so heavy an element, second variation can be a third off a self-consistent result.", "The anisotropy is for 0 K, and includes the dipolar energy. We haven't tested the orbital moments against measurements.", "The remaining notes are on the crystal's structure and ground state.", "Nearly all the compounds of Fr from which the hull is built are copies of like elements' compounds, so a missing competing phase is likelier than usual.", "In our tests on five chlorides and bromides, the gap in r²SCAN with a U was up to 1.5 eV too narrow.", "r²SCAN+U+rVV10 can choose the wrong magnetic order, or give one to a crystal that really has none."], "values": {"anisotropy_constant_MJ_per_m3": -0.21, "anisotropy_energy_meV_per_magnetic_atom": -0.26, "easy_plane_at_right_angles_to": "c", "direction_is_clear_of_the_known_error": false, "orbital_moments_μB": {"spins along c": {"V": 0.021}, "spins along a": {"V": 0.024}}}, "structure": {"cell": {"a": 8.167, "c": 6.787}, "sites": [["Fr", "2c", "1/3", "2/3", 0.25], ["V", "2a", 0, 0, 0], ["I", "6h", 0.8369, 0.6738, 0.25]], "relaxed_in": "r²SCAN+U+rVV10 (U = 1 eV on V)", "starting_structure": "a guess, made by putting other elements into another crystal's structure, with its cell estimated from like compounds, by learned potentials and a fit to DFT's volumes"}, "ground_state": {"method": "r²SCAN+U+rVV10", "program": "dft", "energy_above_hull_meV_per_atom": 0, "magnetic_order": "antiferromagnetic"}, "notes_on_the_results": {"notes": ["In the calculated order, spins are opposed in all of the V–V pairs at 3.39 Å. The real crystal's pattern can be another.", "The spins come out lying in the plane at right angles to c. Along c they cost 0.256 meV per magnetic atom more, so K = −0.209 MJ/m³. In our tests on insulators semilocal functionals have missed by as much as this K, so which direction is easiest is in some doubt. The order has less symmetry than the crystal, and this is for the domain whose spins are reversed by the shortest step along [110] and kept by that along a.", "In meV per magnetic atom, the energy along a less that along c is made of −0.225 from spin–orbit coupling in second variation and −0.031 from the dipolar fields between the atoms (without a sample's shape). Half the change in each element's spin–orbit energy is Fr −0.005, V −0.009, I −0.200. That splits what two elements cause together equally between them, and would add up to the first part if second order were exact.", "Orbital moments are means over a site's atoms, projected on orthogonalised (Löwdin) atomic orbitals, in second variation, and positive where parallel to the atom's spin.", "The dipolar part is summed over the spin density of the run without spin–orbit coupling. It leaves out each atom's field on itself, taking an atom to be all the points that lie nearest to it. With touching spheres as the atoms, it would be −0.032 meV per magnetic atom, in place of −0.031.", "In its projected form, r²SCAN sees the spin density only along the direction that is being tested, so a tilt of the spins away from that direction has no exchange field. Symmetry lets the spins cant when they lie along some of these directions. The projected form leaves out the energy of that canting, which can exceed the whole anisotropy, and reverse its sign. Second variation in the multicollinear form, which includes canting but can also give an ion a false anisotropy, above all one of spin ½, would make the whole energy along a less that along c −0.230 meV per magnetic atom, in place of −0.256.", "The finest k-mesh has 144 points, with a smearing of 0.05 eV. The directions are compared by their free energies at that smearing. The PAW data and the cutoff, of 429 eV, are the defaults of the DFT code."]}, "run_times": {"this_property": ["r²SCAN single point (20 atoms, 18 k-points, spin-polarised): 15 s on 8 vCPUs (Intel Xeon).", "NumPy and SciPy, dipolar sum over the spin density: 11 s on 8 vCPUs (Intel Xeon).", "r²SCAN single point with force-theorem magnetic anisotropy, continued from the converged state, 3 runs (20 atoms, 18 k-points, spin-polarised): from 59 s to 2.8 min (144-point k-mesh for the non-self-consistent bands) on 8 vCPUs (Intel Xeon), summing to 6.5 min.", "Together these used 55 vCPU-minutes."]}}